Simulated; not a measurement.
{"formula": "In7AlP8", "space_group": "F-43m", "property": "point defect", "of": {"defect": "P vacancy", "site": ["P", "16e", 0.875, 0.875, 0.875]}, "method": {"name": "r²SCAN+rVV10 supercell at one k-point, searched from several starting structures in PBEsol, corrected for its size, and set against HSE06's band edges", "program": "VASP 6.6.1, with our DFT code for the band edges and the permittivity, and pydefect 0.10.1 for the correction", "known_error": "Seven anion vacancies' levels were 0.6 eV from measured ones on average; formation energies were 0.5 eV off for Schottky and Frenkel pairs, nearly all in halides, and a like calculation of neutral oxygen vacancies was 0.8 eV off."}, "notes": ["The remaining notes are on the crystal's structure and ground state.", "The gap in r²SCAN+rVV10 is typically 20 to 30% too narrow, by our tests."], "structure": {"cell": {"a": 11.663}, "sites": [["In", "4a", 0, 0, 0], ["In", "24g", 0.0006, 0.25, 0.25], ["Al", "4b", 0.5, 0.5, 0.5], ["P", "16e", 0.3806, 0.3806, 0.3806], ["P", "16e", 0.875, 0.875, 0.875]], "relaxed_in": "r²SCAN+rVV10", "starting_structure": "an ordered model of a disordered alloy, made by putting other elements into a structure from the Materials Project or the Crystallography Open Database and relaxing it with the learned potential PET-OMat"}, "values": {"host_band_gap_eV": 1.7, "stable_charges": [1, 0, -1], "transition_levels": [{"charges": "+1/0", "above_valence_band_eV": 1.05, "below_conduction_band_eV": 0.65}, {"charges": "0/-1", "above_valence_band_eV": 1.1, "below_conduction_band_eV": 0.6}], "formation_energy_with_fermi_level_at_valence_band_top_eV": {"+3": 1.05, "+2": 1.39, "+1": 0.98, "0": 2.03, "-1": 3.12, "-2": 5.05, "-3": 6.93}, "formation_energy_with_fermi_level_in_mid_gap_eV": 1.83, "growth_for_these_energies": {"favours_the_defect": "most", "chemical_potentials_from_elements_at_0_K_eV": {"P": -0.7}, "in_equilibrium_with": ["the phases into which the crystal would decompose, in its place", "elemental In", "solid InAlP₂ from Alexandria"]}, "opposite_growth": {"chemical_potentials_from_elements_at_0_K_eV": {"P": 0.0}, "in_equilibrium_with": ["the phases into which the crystal would decompose, in its place", "elemental P"], "adds_to_formation_energy_eV": 0.7}, "unpaired_electrons": {"+1": 0, "0": 1, "-1": 0}, "capture_of_a_carrier": {"charge_before": 0, "captures": "hole", "zero_phonon_line_eV": 1.05, "relaxation_energy_eV": 0.29, "mean_phonon_energy_meV": 19, "huang_rhys_factor": 15.3, "classical_barrier_to_nonradiative_capture_eV": 0.5, "emission_peak_if_radiative_eV": 0.76, "emission_width_at_300_K_eV": 0.29}}, "ground_state": {"method": "r²SCAN+rVV10", "program": "our DFT code", "energy_above_hull_meV_per_atom": 9, "magnetic_order": "none"}, "notes_on_the_results": {"notes": ["Charges from +3 to −3 were calculated, in a supercell of 64 atoms whose images lie 11.7 Å apart. There, at one mean-value k-point, away from Γ, VASP relaxed 20 defect structures with PBEsol, and then, with r²SCAN+rVV10, the best at each charge that the defect held. A relaxation stops, often at its first step in the second functional, once it is predicted to gain under 4 meV more in the first or 8 meV in the second, and that gain is counted. One that runs out of steps may have up to 50 meV left. The size correction (after Kumagai and Oba) uses a static permittivity of 12.0. Of two sites it is on the one that is lowest at a charge of +3, by 0.66 eV in PBEsol. Its other charges were started only there, and on another site its levels may differ.", "Aligned by the mean electrostatic potential, HSE06's valence-band top lies 0.24 eV below r²SCAN+rVV10's, and its conduction-band bottom 0.11 eV above r²SCAN+rVV10's, whose gap is 1.35 eV with the supercell's settings. Unless it is said below, a deep level stays put while those edges move, so its depth changes by that edge's shift.", "At a charge of +1, its 4 nearest In (at first 2.53 Å away) move by up to 0.4 Å outwards and 0.5 Å inwards. At a charge of 0, with one unpaired electron and 35% of the atoms' spin on one In, its 4 nearest In (at first 2.53 Å away) move by 0.1 to 0.6 Å inwards. At a charge of −1, its 4 nearest In (at first 2.53 Å away) move by 0.3 to 0.5 Å inwards.", "At a charge of +3 it or the atoms near it can rearrange, but the best such structure that was found misses being stable by 0.07 eV where it comes nearest: its 4 nearest In (at first 2.53 Å away) move about 0.45 Å outwards.", "These energies put the crystal 9 meV per atom above its competing phases of other formulas, which is within the functional's error, so it is taken as level with them, which narrows the chemical potentials' range or fixes them.", "At a charge of 0 the defect can capture a hole from the valence-band top, which frees 1.05 eV. The atoms then move, by 7.0 amu^½ Å in mass-weighted distance, and give 0.29 eV to phonons, so the emission peaks at 0.76 eV. Of that relaxation, 0.02 eV is the correction for the cell's size, mostly for the ions' polarisation beyond it. The motion and its forces are only those within the cell. By the forces that set off that motion, the phonons' mean energy is 19 meV, and so the Huang–Rhys factor is 15. That makes the band 0.17 eV wide at half its height in the cold, and 0.29 eV at 300 K. The two states' parabolas cross 0.50 eV up, which is the classical barrier to capture without light. Any error in HSE06's gap passes into these energies. Stiff modes rule the phonons' mean energy, so the Huang–Rhys factor is a lower bound. In our tests in GaN, this method's emission peaks were 0.15 to 0.9 eV too low.", "At a charge of +2, where it isn't stable, the last carriers may be the band's own, which only so small a cell holds near the defect. The charge 0 is stable by only 0.03 eV, which is within this method's error, so it may not be stable at all."]}, "run_times": {"this_property": ["Our DFT code, r²SCAN single point, 2 runs (16 atoms): 6 s (3×3×3 k-mesh) and 10 s (5×5×5 k-mesh) on 4 vCPUs (AMD EPYC).", "Our DFT code, r²SCAN single point with band energies, 3 runs (16 atoms): from 11 s (3×3×3 k-mesh, bands at 2 k-points) to 17 s (4×4×4 k-mesh, bands at 4 k-points) on 4 vCPUs (AMD EPYC), summing to 42 s.", "Our DFT code, HSE06 single point (16 atoms, 4×4×4 k-mesh): 47 s on 16 vCPUs (AMD EPYC).", "Our DFT code, r²SCAN DFPT Γ-point phonons, permittivity and Born charges with their ground state (16 atoms, 4×4×4 k-mesh, 4×4×4 k-mesh for the density and further k-points of its own for the field's response): 74 s on 16 vCPUs (AMD EPYC).", "pydefect, finite-size charge corrections, 25 runs: 2 to 3 s each on 4 vCPUs (AMD EPYC), summing to 55 s.", "Its runs, timed or not, include those on the perfect crystal, and any on an element, but not those behind its hull of competing phases."]}}